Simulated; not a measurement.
{"formula": "CaHfS3", "space_group": "Pnma", "property": "self-trapping of a carrier as a small polaron", "of": {"carrier": "electron"}, "method": {"name": "r²SCAN supercell at one k-point, searched from several distortions in PBEsol, with the carrier's self-interaction avoided by taking its energy from an orbital of the distorted, neutral cell and its forces from a run with a twentieth of it", "program": "VASP 6.6.1, with our DFT code for the permittivities", "known_error": "In 34 cases in oxides and halides, of which only three were free holes, it agreed with measurement on whether a carrier traps itself."}, "notes": ["A starting distortion around a single atom was calculated for Hf, and for no other element.", "The values leave out spin–orbit coupling.", "The remaining notes are on the crystal's structure and ground state.", "The gap in r²SCAN is typically 20 to 30% too narrow, by our tests."], "structure": {"cell": {"a": 6.999, "b": 9.562, "c": 6.533}, "sites": [["Ca", "4c", 0.0908, 0.25, 0.4681], ["Hf", "4a", 0, 0, 0], ["S", "4c", 0.4672, 0.25, 0.622], ["S", "8d", 0.1911, 0.5616, 0.6841]], "relaxed_in": "r²SCAN", "starting_structure": "a calculated one from the Materials Project"}, "values": {"trapping_energy_eV": 0.0}, "ground_state": {"method": "r²SCAN", "program": "our DFT code", "energy_above_hull_meV_per_atom": 30, "magnetic_order": "none"}, "notes_on_the_results": {"notes": ["The supercell has 60 atoms, and its images lie 9.6 Å apart. In that cell, at one mean-value k-point, away from Γ, VASP relaxed one starting distortion with PBEsol, in which it never bound the electron, and then that one with r²SCAN. In r²SCAN, at that k-point, the undistorted cell's lowest empty orbital is 86% on Hf and 11% on S, counting only what lies within spheres about the atoms, which would miss much of it if it is s-like.", "No self-trapped electron was found. From the likeliest starting structure it spread too far to count as localised in both functionals, even when the forces that it exerts on the atoms were artificially increased. So the trapping energy is given as 0. A large polaron, wider than the cell, isn't ruled out."]}, "run_times": {"this_property": ["Our DFT code, r²SCAN single point (20 atoms, 24 k-points): 15 s on 4 vCPUs (AMD EPYC).", "Our DFT code, r²SCAN DFPT Γ-point phonons, permittivity and Born charges with their ground state (20 atoms, 36 k-points, further k-points of its own for the field's response): 2.5 min on 16 vCPUs (AMD EPYC).", "pydefect, finite-size charge corrections: 2 s on 4 vCPUs (AMD EPYC)."]}}